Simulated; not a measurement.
{"formula": "C17H16BrClN2Pt", "space_group": "P-1", "property": "Bader charges", "method": {"name": "r²SCAN+rVV10, with Bader's analysis of the density", "program": "our DFT code", "known_error": "In our tests on over 100 crystals, our DFT code's and VASP's mean charges of an element differed by 0.01 e in the median, and by about 0.3 e at most, in perchlorates, where our DFT code's match a calculation with all the electrons."}, "notes": ["Sites are numbered by element in the order of the structure's list, and are given only where an element's atoms differ by 0.05 e or more.", "A Bader charge is not an oxidation state: in a salt it's usually smaller, and in an alloy it also counts how the atoms share the space.", "Our own script averages the atoms' charges, and gives any maximum of the density on a bond between two like atoms of a non-metal or metalloid to those atoms.", "The values leave out spin–orbit coupling.", "The remaining notes are on the crystal's structure and ground state.", "In a crystal of molecules, the gap in r²SCAN+rVV10 was typically 35 to 45% narrower than by G₀W₀ in our tests.", "With spin–orbit coupling a gap in r²SCAN+rVV10 is usually too narrow, so it needn't be nearer the real one than the gap without."], "caution": "The crystal's structure or ground state is in some doubt; see the notes after the results.", "values": {"mean_charges_e": {"N": -1.31, "H": 0.08, "Pt": 0.49, "C": 0.1, "Br": -0.1, "Cl": -0.62}, "charges_of_unlike_sites_e": {"N1": -1.38, "N2": -1.24, "H1": 0.12, "H2": 0.06, "H3": 0.1, "H4": 0.11, "H5": 0.07, "H6": 0.12, "H7": 0.03, "H8": 0.16, "H9": 0.08, "H10": 0.08, "H11": 0.08, "H12": 0.03, "H13": 0.03, "H14": 0.06, "H15": 0.03, "H16": 0.06, "C1": 0.01, "C2": -0.02, "C3": 0.38, "C4": 0.02, "C5": 0.92, "C6": 0.36, "C7": -0.04, "C8": -0.14, "C9": 0.47, "C10": 0.0, "C11": 0.02, "C12": -0.13, "C13": -0.02, "C14": -0.05, "C15": -0.13, "C16": 0.01, "C17": -0.01}, "mean_basin_volumes_Å3": {"N": 11.4, "H": 6.3, "Pt": 21.5, "C": 10.4, "Br": 39.4, "Cl": 32.3}}, "structure": {"cell": {"a": 8.661, "b": 9.7, "c": 10.466, "alpha": 84.41, "beta": 71.03, "gamma": 79.77}, "sites": [["N", "2i", 0.1879, 0.2121, 0.1033], ["N", "2i", 0.2168, 0.4085, 0.1808], ["H", "2i", 0.1251, 0.8911, 0.233], ["H", "2i", 0.1546, -0.0048, 0.4333], ["H", "2i", 0.1237, 0.5372, 0.8346], ["H", "2i", 0.152, 0.0394, 0.0189], ["H", "2i", 0.1132, 0.608, 0.5788], ["H", "2i", 0.1909, 0.2442, 0.4216], ["H", "2i", 0.1408, 0.7772, 0.4856], ["H", "2i", 0.1977, 0.2887, 0.9018], ["H", "2i", 0.1712, 0.7634, 0.7095], ["H", "2i", 0.3195, 0.3979, 0.4952], ["H", "2i", 0.3976, 0.6192, 0.088], ["H", "2i", 0.4081, 0.7947, 0.2914], ["H", "2i", 0.4319, 0.3531, 0.7414], ["H", "2i", 0.4502, 0.8429, 0.9591], ["H", "2i", 0.4769, 0.2566, 0.5958], ["H", "2i", 0.4967, 0.4141, 0.3411], ["Pt", "2i", 0.19, 0.5512, 0.3261], ["C", "2i", 0.1485, 0.9981, 0.2275], ["C", "2i", 0.1625, 0.0577, 0.3405], ["C", "2i", 0.1612, 0.0763, 0.1099], ["C", "2i", 0.1851, 0.195, 0.3351], ["C", "2i", 0.1967, 0.2743, 0.2143], ["C", "2i", 0.2055, 0.3107, 0.9984], ["C", "2i", 0.1934, 0.6046, 0.8636], ["C", "2i", 0.1797, 0.6647, 0.4887], ["C", "2i", 0.2246, 0.4315, 0.0472], ["C", "2i", 0.22, 0.7312, 0.7925], ["C", "2i", 0.2545, 0.564, 0.9722], ["C", "2i", 0.3113, 0.8159, 0.8283], ["C", "2i", 0.3475, 0.6509, 0.0053], ["C", "2i", 0.3473, 0.6107, 0.4171], ["C", "2i", 0.3785, 0.4616, 0.4077], ["C", "2i", 0.3771, 0.7766, 0.9334], ["C", "2i", 0.4682, 0.704, 0.3372], ["Br", "2i", 0.3457, 0.9891, 0.7303], ["Cl", "2i", 0.0557, 0.3299, 0.7149]], "relaxed_in": "r²SCAN+rVV10", "starting_structure": "a measured one from the Crystallography Open Database"}, "ground_state": {"method": "r²SCAN+rVV10", "program": "our DFT code", "energy_above_hull_meV_per_atom": 242, "magnetic_order": "none"}, "notes_on_the_results": {"notes": ["The basins leave out 4% of the cell, where the density is under 0.001 electrons per bohr³.", "The remaining notes are on the crystal's structure and ground state.", "The crystal's relaxation moved far from the starting structure."]}, "run_times": {"this_property": ["Our DFT code, r²SCAN+rVV10 single point with Bader charges (76 atoms, 60 k-points): 87 s on 16 vCPUs (Intel Xeon)."]}}